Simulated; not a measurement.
{"formula": "Ca4P2Se", "space_group": "Fd-3m", "property": "Seebeck coefficient against doping and temperature", "of": {"carriers": "electrons"}, "method": {"name": "Boltzmann equation at a constant relaxation time, on r²SCAN's bands with spin–orbit coupling and without rVV10", "program": "The DFT code and BoltzTraP2 26.3.1", "known_error": "In our only tests with gaps over 1 eV in r²SCAN, on three oxides and TiCoSb, whose gaps reach 2.2 eV, it fell short of all 14 measured coefficients, typically by a third."}, "notes": ["BoltzTraP2 interpolated the bands from 84 k-points that symmetry leaves distinct, and misses further points near the edges by about 3 meV.", "Each mass is that of one parabolic band with as many electrons and the same conductivity or Seebeck coefficient.", "While one sign of carrier conducts, the coefficient depends on how the relaxation time changes with energy, and not on its length. The second set of values has scattering in proportion to the density of states, which in doped crystals missed measurements by more, nearly always falling short, and sometimes had the wrong sign.", "The highest power factor is sought among the dopings of 10¹⁷ to 10²¹ per cm³ that give the coefficient the carriers' own sign, and leave the Fermi level within 0.5 eV of the gap.", "Doping only moves the Fermi level in the static crystal's bands, which is crude at 10²¹ per cm³. Phonon drag and polarons are left out, and whether the crystal can be so doped or so heated isn't calculated.", "The remaining notes are on the crystal's structure and ground state.", "The gap in r²SCAN+rVV10 is typically 20 to 30% too narrow, by our tests."], "caution": "Some of these results are doubtful; see the notes after them.", "structure": {"origin_choice": 2, "cell": {"a": 12.003}, "sites": [["Ca", "32e", 0.2355, 0.2355, 0.2355], ["P", "16c", 0, 0, 0], ["Se", "8b", 0.375, 0.375, 0.375]], "relaxed_in": "r²SCAN+rVV10", "starting_structure": "a calculated one from the Alexandria database"}, "values": {"net_doping_per_cm3": [1e+18, 1e+19, 1e+20, 1e+21], "seebeck_coefficient_microvolt_per_K": {"300 K": [-406, -216, -72, null], "600 K": [-500, -305, -132, -35], "900 K": [-557, -360, -177, -49]}, "seebeck_coefficient_with_scattering_by_density_of_states_microvolt_per_K": {"300 K": [-352, -167, -39, null], "600 K": [-442, -248, -82, 4], "900 K": [-495, -299, -118, 2]}, "conductivity_over_relaxation_time_1e18_per_ohm_m_s": {"300 K": [0.052, 0.52, 4.6, null], "600 K": [0.048, 0.47, 4.4, 28], "900 K": [0.044, 0.43, 4.0, 26]}, "undoped_seebeck_coefficient_microvolt_per_K": {"900 K": -598}, "undoped_seebeck_coefficient_with_scattering_by_density_of_states_microvolt_per_K": {"900 K": -858}, "undoped_conductivity_over_relaxation_time_1e18_per_ohm_m_s": {"900 K": 0.00069}, "undoped_carriers_of_each_sign_per_cm3": {"900 K": 1.3e+16}, "fermi_level_above_the_conduction_band_bottom_eV": {"300 K": [-0.06, 0.01, 0.14, null], "600 K": [-0.17, -0.05, 0.12, 0.5], "900 K": [-0.31, -0.13, 0.09, 0.48]}, "conductivity_mass_in_electron_masses": {"300 K": [0.54, 0.55, 0.61, null], "600 K": [0.59, 0.59, 0.65, 1.0], "900 K": [0.65, 0.65, 0.7, 1.1]}, "seebeck_mass_in_electron_masses": {"300 K": [0.51, 0.51, 0.54, null], "600 K": [0.53, 0.53, 0.55, 0.59], "900 K": [0.55, 0.55, 0.56, 0.55]}, "highest_power_factor_over_relaxation_time_1e10_W_per_m_K2_s": {"300 K": 2.8, "600 K": 7.6, "900 K": 13}, "doping_at_that_power_factor_per_cm3": {"300 K": 3e+19, "600 K": 9e+19, "900 K": 2e+20}, "seebeck_coefficient_at_that_power_factor_microvolt_per_K": {"300 K": -136, "600 K": -139, "900 K": -143}, "gap_of_these_bands_eV": 1.65}, "ground_state": {"method": "r²SCAN+rVV10", "program": "dft", "energy_above_hull_meV_per_atom": 96, "magnetic_order": "none"}, "notes_on_the_results": {"notes": ["The bands have a gap of 1.65 eV, against a gap of 1.65 eV without spin–orbit coupling.", "Within 0.3 eV of their bottom, the conduction bands have minima at Γ (one valley).", "The undoped values hang on the gap, and the coefficient above all on the assumption that electrons and holes have the same relaxation time. At 900 K they hold only for a perfect crystal, since a real one's defects can outnumber so few carriers. At 900 K the coefficient can be tens of μV/K off, since the sums count no state over 18 kT from the Fermi level. At 300 and 600 K the gap is too wide for the sums to give them.", "A null Seebeck coefficient at one doping is where the Fermi level would lie over 0.5 eV beyond the gap, which wasn't calculated."]}, "run_times": {"this_property": ["r²SCAN single point, 2 runs (14 atoms): 8 s (3×3×3 k-mesh) and 13 s (5×5×5 k-mesh) on 4 vCPUs (AMD EPYC).", "r²SCAN single point with band energies, 2 runs (14 atoms, 3×3×3 k-mesh): 12 s (bands at 12 k-points) and 17 s (bands at 22 k-points) on 4 vCPUs (AMD EPYC).", "r²SCAN+SOC single point with band energies, 3 runs (14 atoms, 3×3×3 k-mesh): from 12 s (bands at 10 k-points) to 30 s (bands at 59 k-points) on 16 vCPUs (Intel Xeon), summing to 70 s.", "BoltzTraP2, band interpolation and Boltzmann transport (14 atoms, 14 bands, 84 irreducible k-points): 3 s on 4 vCPUs (AMD EPYC).", "BoltzTraP2, band interpolation and search for valleys (14 atoms, 14 bands, 84 irreducible k-points): 2 s on 4 vCPUs (AMD EPYC).", "Together these used 22 vCPU-minutes."]}}